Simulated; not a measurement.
{"formula": "Sr8P5F", "space_group": "I-4", "property": "electric field gradients and quadrupole couplings", "method": {"name": "r²SCAN+rVV10", "program": "dft", "known_error": "In our tests on 74 crystals, 83 quadrupole couplings of various elements lay typically 10% from the measured ones, and within 25% four times in five, though small ones can be far off."}, "notes": ["The gradients are for atoms at rest. Vzz is the tensor's principal value of largest size. A coupling is the size of eQVzz/h, for the isotope's tabulated quadrupole moment Q (Stone, IAEA, INDC(NDS)-0833, 2021). A site's number counts its element's sites in the structure's order.", "The remaining notes are on the crystal's structure and ground state.", "The gap in r²SCAN+rVV10 is typically 20 to 30% too narrow, by our tests."], "caution": "Some of these results are doubtful; see the notes after them.", "values": {"sites": {"Sr1": {"Vzz_1e21_V_per_m2": 8.39, "asymmetry": 0.44, "Vzz_axis": "towards a neighbouring F", "isotope": "87Sr", "quadrupole_coupling_size_MHz": 61.8, "highest_NQR_line_MHz": 10.1}, "Sr2": {"Vzz_1e21_V_per_m2": 6.61, "asymmetry": 0.13, "Vzz_axis": "at 19° to its shortest bond (to P)", "isotope": "87Sr", "quadrupole_coupling_size_MHz": 48.7, "highest_NQR_line_MHz": 8.11}, "P1": {"Vzz_1e21_V_per_m2": 2.96, "asymmetry": 0.0}, "P2": {"Vzz_1e21_V_per_m2": -2.31, "asymmetry": 0.99}, "F": {"Vzz_1e21_V_per_m2": -0.74, "asymmetry": 0.0}}}, "structure": {"cell": {"a": 9.104, "c": 9.268}, "sites": [["Sr", "8g", 0.0632, 0.1873, 0.3035], ["Sr", "8g", 0.0734, 0.311, 0.9264], ["P", "2a", 0, 0, 0], ["P", "8g", 0.1309, 0.2501, 0.6169], ["F", "2c", 0, 0.5, 0.25]], "relaxed_in": "r²SCAN+rVV10", "starting_structure": "a calculated one from the Alexandria database"}, "ground_state": {"method": "r²SCAN+rVV10", "program": "dft", "energy_above_hull_meV_per_atom": 49, "magnetic_order": "none"}, "notes_on_the_results": {"notes": ["Where the asymmetry is near 1, Vzz's sign and axis say little."]}, "run_times": {"this_property": ["r²SCAN+rVV10 single point with electric field gradients (14 atoms, 96 k-points): 23 s on 4 vCPUs (AMD EPYC)."]}}